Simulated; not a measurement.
{"formula": "NaScSn2Cl8", "space_group": "P2/m", "property": "relaxed structure and formation energy", "method": {"name": "r²SCAN+rVV10", "program": "dft"}, "notes": ["A learned potential took the relaxation's first steps, and DFT finished it. No distortion of lower symmetry was looked for, except any that an order of spins or orbitals brings, so the crystal may be unstable against one.", "The values with spin–orbit coupling rest on a further run, with no atom moved. All the others leave it out.", "The hull is built from a list of measured and predicted phases of these elements, in the same method. Most of those were relaxed by a learned potential and then loosely by DFT, which in a few left the potential's cell as it was.", "In our tests the cohesive energies of 22 transition metals missed by 0.4 eV per atom on average, and a compound carries its elements' errors in proportion.", "A label such as Cl1 counts that element's sites, in the structure's order.", "Our list of phases has no other structure of this formula, so none was compared.", "The gap of a halide in r²SCAN+rVV10 is typically 25 to 35% too narrow, by our tests."], "values": {"formation_energy_eV_per_atom": -1.761, "energy_above_hull_meV_per_atom": 47, "cohesive_energy_eV_per_atom": 3.66, "band_gap_eV": 2.71, "gap_is_direct": false, "least_direct_gap_eV": 2.75, "density_g_per_cm3": 2.99, "volume_Å3_per_atom": 27.22, "magnetic_order": "none", "formation_energy_with_spin_orbit_eV_per_atom": -1.755, "band_gap_with_spin_orbit_eV": 2.69, "least_direct_gap_with_spin_orbit_eV": 2.74, "dimensions_of_bonding": 3, "is_polar": false, "nearest_neighbours_Å": {"Sc–Cl": 2.46, "Sn–Cl": 2.69, "Na–Cl": 2.73}, "neighbours": {"Na": "6 Cl (4 at 2.73 and 2 at 2.93 Å) [NaCl₆ octahedron, angles 78 to 102°]", "Sc": "6 Cl (2 at 2.46 and 4 at 2.51 Å) [ScCl₆ octahedron, angles 87 to 93°]", "Sn": "6 Cl (2 at 2.69, 2 at 2.84 and 2 at 2.99 Å) [SnCl₆ octahedron, uneven bonds, angles 83 to 100°]", "Cl1": "2 Sn at 2.69 Å and 1 Na at 2.93 Å", "Cl2": "1 Sc at 2.46 Å and 2 Sn at 2.99 Å", "Cl3": "1 Sc at 2.51 Å, 1 Na at 2.73 Å and 1 Sn at 2.84 Å"}, "shortest_distances_of_other_pairs_Å": {"Sn–Sn": 3.84, "Na–Sc": 3.94}, "lowest_mixture_of_other_formulas": [{"formula": "NaSn2Cl5", "space_group": "Pnnm", "share_of_atoms": 0.667, "formation_energy_eV_per_atom": -1.456, "structure_is_from": "the Materials Project"}, {"formula": "ScCl3", "space_group": "R-3", "share_of_atoms": 0.333, "formation_energy_eV_per_atom": -2.51, "structure_is_from": "the Materials Project"}], "energy_above_that_mixture_meV_per_atom": 47}, "structure": {"cell": {"a": 6.247, "b": 7.88, "c": 6.639, "beta": 92.18}, "sites": [["Na", "1a", 0, 0, 0], ["Sc", "1b", 0, 0.5, 0], ["Sn", "2l", 0.5, 0.2561, 0.5], ["Cl", "2m", 0.2687, 0, 0.648], ["Cl", "2n", 0.2008, 0.5, 0.6884], ["Cl", "4o", 0.2391, 0.2687, 0.1402]], "relaxed_in": "r²SCAN+rVV10", "before_relaxation": {"source": "a calculated one from the Alexandria database", "space_group": "P2/m", "cell": {"a": 6.398, "b": 8.196, "c": 6.664, "beta": 91.6}, "sites": [["Na", "1a", 0, 0, 0], ["Sc", "1b", 0, 0.5, 0], ["Sn", "2l", 0.5, 0.2526, 0.5], ["Cl", "2m", 0.2812, 0, 0.6593], ["Cl", "2n", 0.2244, 0.5, 0.698], ["Cl", "4o", 0.2207, 0.2745, 0.1533]]}}, "notes_on_the_results": {"notes": ["Through its 6 Cl, Na shares edges with 2 Sc, and corners with 8 Sn. Through its 6 Cl, Sc shares edges with 2 Na, and corners with 8 Sn. Through its 6 Cl, Sn shares edges with 2 Sn, and corners with 4 Na and 4 Sc.", "The formation energy is relative to bcc Na, hcp Sc (ferromagnetic in r²SCAN+rVV10, unlike the real metal; the moments lower that metal by about 40 meV per Sc atom), grey Sn and Cl₂ molecules.", "No moments survive from a start with parallel spins.", "The band gap is indirect, from the zone-boundary point k = (0.5, 0, 0) to the zone-boundary point k = (0.5, 0.5, −0.5). The least direct gap lies at the zone-boundary point k = (0.5, 0, 0). Here k is in the reciprocal axes of the conventional cell."], "on_the_method": {"known_error": "On compounds with a large volume per atom in our tests, it missed measured formation enthalpies by 0.06 eV per atom and volumes by 1.7% on average. Its competing phases and elements may have used any of our builds. Put on one zero, their energies agreed within 0.13 meV per atom in nine of ten, but about one magnetic run in fifty ended in another state."}}, "run_times": {"relaxation_and_ground_state": ["The learned potential PET-MAD, first guess at the structure, which DFT may not use (12 atoms): 10 s on 4 vCPUs (AMD EPYC).", "r²SCAN+rVV10 single point, 2 runs (12 atoms): 8 s (24 k-points) and 19 s (36 k-points, spin-polarised) on 4 vCPUs.", "r²SCAN+rVV10 single point (12 atoms, 120 k-points): 9 s on 16 vCPUs (Intel Xeon).", "r²SCAN+rVV10 relaxation (12 atoms, 36 k-points, 9 steps): 34 s on 16 vCPUs (Intel Xeon).", "r²SCAN+rVV10 single point with band energies (12 atoms, 36 k-points, bands at 75 k-points): 11 s on 16 vCPUs (Intel Xeon).", "r²SCAN+rVV10 single point with band energies, 2 runs (12 atoms, 36 k-points): 6 s (bands at 10 k-points) and 21 s (bands at 25 k-points) on 4 vCPUs.", "r²SCAN+rVV10+SOC single point with band energies (12 atoms, 24 k-points, bands at 12 k-points): 10 s on 16 vCPUs (Intel Xeon).", "Together these used 21 vCPU-minutes."]}}